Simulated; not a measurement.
{"about": "The threshold displacement energy is the least kinetic energy that one atom of a crystal has to be given for a defect to be left behind. It decides which ions and electrons damage the crystal in plasma etching, ion implantation and electron microscopy, and it depends strongly on the direction of the kick.", "case": "Si, bonded to 4 C, in SiC (4H structure), kicked in one direction (about 3° off [1 0 −1 0], 17° from pointing at a bonded neighbour)", "series": ["Displacing Si, bonded to 4 C, in SiC (4H structure), as the kick's direction (indexed in hexagonal axes) changes", "Displacing an atom A, bonded to 4 X, in crystals AX of the 4H structure, with the kick's direction fixed (about 3° off [1 0 −1 0], 17° from pointing at a bonded neighbour), as the crystal changes"], "method": "Born–Oppenheimer molecular dynamics in r²SCAN, in VASP (plane waves to 400 eV, the PAW files Si_GW, C_GW_new, the Γ point alone, no spin, and Gaussian smearing of 0.1 eV), in a cell of 192 atoms at the lattice constants of r²SCAN. One atom of the relaxed crystal is given the kick, and our own velocity Verlet integrator moves the atoms on VASP's forces. Friction on the half of the atoms that lie farthest from the kick stands in for the rest of the crystal. A trajectory ends once every atom is back on a site of its own element, though not necessarily its first one, or once the damage has stopped changing. What is left is then relaxed, and counts as damage if an atom is still out of place and the cell lies over 0.5 eV above the perfect one. The kick is raised in strides of 20%, or more while no atom gets far, and the first stride that leaves damage is halved. Where an atom first went over 1.8 bonds and came back, at under two thirds of the threshold, the kicks 9.5% on either side are tried too. Of this element's two sites, the struck one is that with an atom of the other element 3.15 Å away along c.", "limits": "The nuclei are classical and start at rest, with no thermal or zero-point motion, which would blur the threshold. The electrons stay in their lowest state without spin, so excited states and doping play no part. The cell as a whole is neutral, though a vacancy and an interstitial in it can take opposite charges. Damage counts as lasting if it's still there at the end, however small the barrier to its healing, so much of it may not survive at room temperature. A stronger kick doesn't always leave more damage, and a narrow window of damage can be missed between the kicks that were tried, or below them.", "tests_of_the_method": "The cell's size, the friction and the rules for ending a trajectory were tested without DFT, on 180 thresholds in eight classical models of Si, diamond, SiC, GaN, CdTe, quartz and MgO, against longer runs in cells of about 4,000 atoms with no friction, and with the damage relaxed in both. Of the thresholds for any damage, 60% were the same and 86% within 20%, but 8% differed by over a factor of 1.5, and those for a vacancy and an interstitial did about as well. In the same models a search in steps of 9.5% found a lower window of damage in a tenth of the cases, a median 30% lower. The PAW files' errors at short range are from two free atoms' energy in r²SCAN, in VASP at 400 eV, less that with all electrons, in PySCF. Of 24 relaxed vacancy–interstitial pairs that were drawn at random (in Al2O3, AlN, GaAs, Ge, MgO, Si3N4, SiC, SiGe, SiO2), and run for 0.5 ps at about 250 K, 24 lasted. ", "lab_check": "In tetrahedral semiconductors this method passed its check against measurements. It sets r²SCAN's least threshold for a vacancy and an interstitial, over 10 to 16 directions, against one study's least threshold for each atom, as measured by irradiation with electrons: Si in Si, 10.4 against 12.9 eV (−19%, Loferski and Rappaport, Phys. Rev. 111, 432 (1958)); Ge in Ge, 9.52 against 14.5 eV (−34%, Loferski and Rappaport, Phys. Rev. 111, 432 (1958)); C in diamond, 31.1 against 35 eV (−11%, Phys. Rev. B 14, 3690 (1976)); C in SiC (3C), 18 against 21 eV (−14%, Limoge, C. R. Physique 9, 370 (2008)); As in GaAs, 10.4 against 10 eV (+4%, Barry et al., IEEE Trans. Nucl. Sci. 37, 1726 (1990)); P in InP, 10.4 against 8 eV (+30%, Massarani and Bourgoin, Phys. Rev. B 34, 2470 (1986)); Ga in GaN, 23.7 against 19 eV (+25%, IEEE Trans. Nucl. Sci. (2002)). The median error is 19%, against a pass mark of 25%. Of the 13 pairs whose measured values differ by a factor of 1.5 or more, 11 are in the right order, against a mark of 80%, and the error in their log ratios is 32% of those ratios' size, against a mark of 50%. Our rule for an empty site was changed after InP's first results had been seen. That is 7 of the 14 atoms that were planned, and the rest were left out for their cost and their little use in chips. Indium in InP wasn't among them, as its two measurements disagree (3 to 4 eV, and 6.7), but our 10.4 eV is at least 55% over both, and with 6.7 the pairs' order would just miss its mark. Our damage may be among any element and has to last only a picosecond or less, whereas a measurement is put down to one element, and sees only defects that last far longer.", "crystal_in_r²SCAN": {"name": "SiC (4H structure)", "axes_in_which_directions_are_indexed_Å": {"a": [3.077, 0.0, 0.0], "b": [-1.539, 2.665, 0.0], "c": [0.0, 0.0, 10.075]}, "volume_per_atom_Å³": 10.33, "masses_Da": {"Si": 28.08, "C": 12.01}, "shortest_distance_between_the_supercell's_images_Å": 13.7, "the_struck_atom's_bonds_Å": {"C": [1.88, 1.88, 1.88, 1.89]}, "the_struck_atom's_Bader_charge": 2.74, "mean_Bader_charges": {"Si": 2.74, "C": -2.74}}, "direction": {"name": "about 3° off [1 0 −1 0], 17° from pointing at a bonded neighbour", "unit_vector": [0.873, 0.484, -0.049], "atoms_near_its_line": [{"element": "C", "ahead_Å": 1.8, "aside_Å": 0.54}, {"element": "Si", "ahead_Å": 2.63, "aside_Å": 1.59}, {"element": "Si", "ahead_Å": 2.69, "aside_Å": 1.5}, {"element": "C", "ahead_Å": 4.44, "aside_Å": 1.66}, {"element": "C", "ahead_Å": 4.49, "aside_Å": 1.52}]}, "threshold_displacement_energy_in_r²SCAN": {"for_any_lasting_damage": {"eV": 23.7, "between_eV": [22.6, 24.8]}, "for_a_vacancy_and_an_interstitial": {"eV": 26.0, "between_eV": [24.8, 27.1]}, "about": "Each is the middle of the two kicks that it lies between. The second needs an empty site: one that is left over when as many sites as possible are each given an atom of their own, within 0.8 of their shortest bond, or 0.65 for an atom of another element that has a nearer site. The second is usually sought up to three times the first, or 153 eV. The first also counts switched bonds and swapped atoms, if they cost over 0.5 eV. Either counts damage among any of the crystal's elements, and not only the struck one."}, "kicks_tried_in_r²SCAN": [{"kick_eV": 11.9, "outcome": "no damage: the crystal healed", "farthest_move_of_the_struck_atom_Å": 0.9, "most_kinetic_energy_of_another_atom_eV": 4.5, "fs": 80, "steps": 40, "drift_in_energy_as_percent_of_the_kick": 0.3}, {"kick_eV": 17.2, "outcome": "no damage: the crystal healed", "farthest_move_of_the_struck_atom_Å": 1.27, "most_kinetic_energy_of_another_atom_eV": 7.1, "fs": 150, "steps": 77, "drift_in_energy_as_percent_of_the_kick": -0.5}, {"kick_eV": 20.6, "outcome": "no damage: the crystal healed", "farthest_move_of_the_struck_atom_Å": 1.34, "most_kinetic_energy_of_another_atom_eV": 8.9, "fs": 98, "steps": 65, "drift_in_energy_as_percent_of_the_kick": -0.1}, {"kick_eV": 22.6, "outcome": "no damage: the crystal healed", "farthest_move_of_the_struck_atom_Å": 1.45, "most_kinetic_energy_of_another_atom_eV": 9.9, "fs": 137, "steps": 83, "drift_in_energy_as_percent_of_the_kick": -0.2}, {"kick_eV": 24.8, "outcome": "damage with no empty site (atoms between sites or sharing one: 1 C)", "farthest_move_of_the_struck_atom_Å": 1.59, "most_kinetic_energy_of_another_atom_eV": 11.0, "stored_energy_eV": 6.43, "fs": 406, "steps": 184, "drift_in_energy_as_percent_of_the_kick": -0.6}, {"kick_eV": 27.1, "outcome": "damage (empty sites: 1 C; atoms between sites or sharing one: 2 C)", "farthest_move_of_the_struck_atom_Å": 1.76, "most_kinetic_energy_of_another_atom_eV": 12.1, "stored_energy_eV": 11.78, "fs": 293, "steps": 125, "drift_in_energy_as_percent_of_the_kick": -0.2}, {"kick_eV": 29.7, "outcome": "damage (empty sites: 1 C; atoms between sites or sharing one: 2 C)", "farthest_move_of_the_struck_atom_Å": 1.94, "most_kinetic_energy_of_another_atom_eV": 13.5, "stored_energy_eV": 11.82, "fs": 309, "steps": 144, "drift_in_energy_as_percent_of_the_kick": -0.4}], "course_of_the_weakest_damaging_kick_in_r²SCAN": {"kick_eV": 24.8, "columns": ["fs", "the struck atom's distance from its site, Å", "its kinetic energy, eV", "the cell's potential energy, eV"], "rows": [[3.45, 0.44, 21.04, 3.58], [5.19, 0.64, 15.61, 7.84], [8.02, 0.88, 7.22, 9.53], [10.78, 1.04, 4.16, 8.98], [16.79, 1.27, 1.99, 14.42], [24.45, 1.46, 0.83, 19.16], [36.67, 1.59, 0.12, 21.45], [56.3, 1.47, 0.45, 20.14], [81.55, 0.78, 2.74, 17.37], [124.29, 0.33, 0.64, 16.16], [183.89, 0.33, 0.34, 14.9], [275.17, 0.28, 0.05, 13.74]], "highest_potential_energy": {"eV": 21.5, "as_percent_of_the_kick": 87, "fs": 39.3, "the_struck_atom's_distance_from_its_site_Å": 1.59}, "most_kinetic_energy_of_another_atom": {"element": "C", "eV": 11.0, "fs": 10.8}, "closest_approaches_Å": {"C–C": 1.15, "C–Si": 1.33, "Si–Si": 2.18}, "error_of_the_PAW_files_for_two_free_atoms_that_close_as_percent_of_the_kick": {"C–C": 0.1, "C–Si": 0.0}}, "what_it_leaves_in_r²SCAN": {"kick_eV": 24.8, "the_struck_atom_ends": "on its own site, 0.2 Å from its start", "empty_sites": [], "atoms_out_of_place": 1, "those_atoms": [{"atom": "another C (number 55)", "moved_Å": 1.98, "nearest_site": "C", "from_that_site_Å": 1.18, "neighbours_Å": [["Si", 1.75], ["C", 1.76], ["Si", 1.95], ["Si", 1.97]]}], "atoms_that_took_a_like_atom's_site": 1, "stored_energy_eV": 6.43, "stored_as_percent_of_the_kick": 26}, "what_the_weakest_kick_that_empties_a_site_leaves_in_r²SCAN": {"kick_eV": 27.1, "the_struck_atom_ends": "on its own site, 0.2 Å from its start", "empty_sites": [{"element": "C", "from_the_struck_atom's_site_Å": 1.88}], "atoms_out_of_place": 2, "those_atoms": [{"atom": "another C (number 23)", "moved_Å": 4.09, "nearest_site": "C", "from_that_site_Å": 0.93, "from_the_nearest_empty_site_or_its_periodic_image_Å": 4.09, "shares_that_site_with_number": 77, "neighbours_Å": [["C", 1.37], ["Si", 1.82], ["Si", 1.85], ["Si", 2.02]]}, {"atom": "another C (number 77)", "moved_Å": 0.51, "nearest_site": "C", "from_that_site_Å": 0.51, "from_the_nearest_empty_site_or_its_periodic_image_Å": 4.36, "shares_that_site_with_number": 23, "neighbours_Å": [["C", 1.37], ["Si", 1.82], ["Si", 1.84]]}], "atoms_that_took_a_like_atom's_site": 0, "stored_energy_eV": 11.78, "stored_as_percent_of_the_kick": 43}, "energies_by_method": {"about": "Single points in VASP, without spin, on the r²SCAN structures from the kick of 24.8 eV, each less the perfect cell's energy in the same method. They show how far the methods agree on the energies behind the threshold, and aren't thresholds themselves.", "potential_energy_of_its_highest_frame": {"r²SCAN": {"eV": 21.5}, "PBEsol": {"eV": 19.83, "percent_over_r²SCAN": -7.8}, "RPBE": {"eV": 20.27, "percent_over_r²SCAN": -5.7}, "HSE06": {"eV": 21.86, "percent_over_r²SCAN": 1.7}, "with_other_settings": {"r²SCAN on four k-points": {"eV": 21.52, "percent_over_r²SCAN": 0.1}, "r²SCAN at 900 eV, with the PAW files Si_GW, C_h_GW": {"eV": 21.52, "percent_over_r²SCAN": 0.1}}, "the_methods_agree_on_its_sign": true}, "energy_stored_in_the_relaxed_damage": {"r²SCAN": {"eV": 6.43}, "PBEsol": {"eV": 5.8, "percent_over_r²SCAN": -9.7}, "RPBE": {"eV": 5.96, "percent_over_r²SCAN": -7.2}, "HSE06": {"eV": 6.32, "percent_over_r²SCAN": -1.6}, "with_other_settings": {"r²SCAN on four k-points": {"eV": 6.44, "percent_over_r²SCAN": 0.2}, "r²SCAN at 900 eV, with the PAW files Si_GW, C_h_GW": {"eV": 6.46, "percent_over_r²SCAN": 0.4}}, "the_methods_agree_on_its_sign": true}, "spin": "In r²SCAN, a start from parallel moments on the atoms around the damage finds no lower state with spin."}, "projectiles_from_r²SCAN's_threshold_for_any_damage": {"about": "The least energy with which each could hand a free atom of this element 23.7 eV, in one head-on collision. These aren't a real ion's thresholds: it loses energy on its way in and pushes on several atoms at once, but in a compound can hand on more by way of another element's atom.", "ions_eV": {"H": 177.0, "He": 54.3, "B": 29.5, "F": 24.6, "Ar": 24.4, "As": 29.9, "Xe": 40.8}, "electron_keV": 245.0}, "further_tests": ["In one r²SCAN trajectory at about 250 K, the relaxed damage from the kick of 27.1 eV was still there after 0.5 ps."], "structures": {"about": "Lengths are in Å, positions are Cartesian, and atoms are counted from 0.", "primitive_cell": {"symbols": ["Si", "Si", "Si", "Si", "C", "C", "C", "C"], "cell": [[3.0771, 0.0, 0.0], [-1.5386, 2.6649, 0.0], [0.0, 0.0, 10.075]], "positions": [[1.5386, 2.6649, 10.0748], [0.0, 0.0, 5.0373], [0.0, 1.7766, 2.519], [1.5386, 0.8883, 7.5565], [0.0, 0.0, 1.8881], [0.0, 0.0, 6.9256], [0.0, 1.7766, 4.4136], [1.5386, 0.8883, 9.4511]]}, "struck_atom_of_the_primitive_cell": 0, "supercell_in_primitive_vectors": [[-3, 0, 1], [3, 0, 1], [5, 4, 0]], "struck_atom_of_the_supercell": {"number": 0, "starts_at": [-4.616, 2.665, 20.15]}, "supercell_after_the_kick_of_24.8_eV": {"symbols": ["Si", "Si", "Si", "Si", "C", "C", "C", "C", "Si", "Si", "Si", "Si", "C", "C", "C", "C", "Si", "Si", "Si", "Si", "C", "C", "C", "C", "Si", "Si", "Si", "Si", "C", "C", "C", "C", "Si", "Si", "Si", "Si", "C", "C", "C", "C", "Si", "Si", "Si", "Si", "C", "C", "C", "C", "Si", "Si", "Si", "Si", "C", "C", "C", "C", "Si", "Si", "Si", "Si", "C", "C", "C", "C", "Si", "Si", "Si", "Si", "C", "C", "C", "C", "Si", "Si", "Si", "Si", "C", "C", "C", "C", "Si", "Si", "Si", "Si", "C", "C", "C", "C", "Si", "Si", "Si", "Si", "C", "C", "C", "C", "Si", "Si", "Si", "Si", "C", "C", "C", "C", "Si", "Si", "Si", "Si", "C", "C", "C", "C", "Si", "Si", "Si", "Si", "C", "C", "C", "C", "Si", "Si", "Si", "Si", "C", "C", "C", "C", "Si", "Si", "Si", "Si", "C", "C", "C", "C", "Si", "Si", "Si", "Si", "C", "C", "C", "C", "Si", "Si", "Si", "Si", "C", "C", "C", "C", "Si", "Si", "Si", "Si", "C", "C", "C", "C", "Si", "Si", "Si", "Si", "C", "C", "C", "C", "Si", "Si", "Si", "Si", "C", "C", "C", "C", "Si", "Si", "Si", "Si", "C", "C", "C", "C", "Si", "Si", "Si", "Si", "C", "C", "C", "C"], "cell": [[-9.2314, 0.0, 10.075], [9.2314, 0.0, 10.075], [9.2314, 10.6595, 0.0]], "positions": [[-4.78, 2.79, 20.29], [-6.14, 0.01, 15.13], [-6.13, 1.77, 12.62], [-4.59, 0.95, 17.67], [-6.15, -0.01, 11.97], [-6.13, 0.04, 17.02], [-6.13, 1.79, 14.52], [-4.61, 0.99, 19.56], [-1.38, 2.84, 20.14], [-3.07, 0.01, 15.12], [-3.08, 1.76, 12.6], [-1.53, 0.94, 17.62], [-3.08, -0.02, 11.97], [-3.07, 0.03, 17.01], [-3.07, 1.78, 14.5], [-1.55, 1.02, 19.52], [-3.61, 4.9, 20.32], [-4.58, 2.7, 15.15], [-4.61, 4.44, 12.59], [-2.92, 3.73, 17.61], [-4.6, 2.65, 11.97], [-4.54, 2.75, 17.1], [-4.61, 4.45, 14.48], [-1.44, 5.94, 19.37], [1.46, 2.64, 10.08], [0.0, 0.01, 5.04], [0.0, 1.79, 2.51], [1.54, 0.89, 7.56], [0.0, 0.02, 1.88], [0.01, 0.0, 6.93], [0.0, 1.79, 4.41], [1.51, 0.86, 9.46], [1.65, 2.64, 20.16], [0.0, 0.0, 15.11], [-0.02, 1.75, 12.6], [1.56, 0.89, 17.63], [-0.02, -0.03, 11.96], [0.0, 0.02, 17.0], [0.0, 1.77, 14.49], [1.57, 0.87, 19.53], [0.13, 5.29, 20.12], [-1.52, 2.67, 15.1], [-1.55, 4.44, 12.58], [0.08, 3.56, 17.62], [-1.55, 2.65, 11.96], [-1.49, 2.7, 16.98], [-1.54, 4.45, 14.47], [0.22, 3.54, 19.51], [-1.6, 7.82, 20.13], [-3.08, 5.36, 15.06], [-3.08, 7.12, 12.57], [-1.48, 6.22, 17.54], [-3.08, 5.33, 11.96], [-3.06, 5.42, 16.91], [-3.07, 7.13, 14.45], [-2.26, 4.39, 19.34], [4.65, 2.65, 20.15], [3.07, -0.01, 15.13], [3.03, 1.74, 12.64], [4.63, 0.87, 17.64], [3.06, -0.01, 11.97], [3.08, -0.01, 17.01], [3.06, 1.76, 14.52], [4.63, 0.86, 19.53], [3.13, 5.33, 20.15], [1.54, 2.65, 15.12], [1.51, 4.42, 12.59], [3.11, 3.55, 17.64], [1.51, 2.64, 11.97], [1.58, 2.66, 16.99], [1.54, 4.43, 14.48], [3.15, 3.55, 19.53], [1.55, 7.99, 20.15], [0.02, 5.33, 15.08], [-0.01, 7.11, 12.58], [1.57, 6.23, 17.62], [-0.02, 5.33, 11.96], [0.05, 5.32, 16.95], [0.0, 7.11, 14.48], [1.61, 6.23, 19.52], [-0.03, 10.6, 20.15], [-1.53, 8.01, 15.09], [-1.54, 9.79, 12.59], [0.01, 8.87, 17.63], [-1.54, 8.01, 11.95], [-1.52, 8.0, 16.98], [-1.53, 9.78, 14.48], [-0.04, 8.79, 19.52], [7.68, 2.65, 20.15], [6.16, 0.0, 15.11], [6.14, 1.79, 12.6], [7.7, 0.88, 17.63], [6.15, 0.02, 11.96], [6.16, -0.02, 17.0], [6.16, 1.78, 14.49], [7.68, 0.86, 19.53], [6.16, 5.34, 20.15], [4.61, 2.65, 15.13], [4.56, 4.41, 12.68], [6.17, 3.55, 17.63], [4.54, 2.63, 12.08], [4.64, 2.65, 17.01], [4.6, 4.43, 14.54], [6.17, 3.55, 19.53], [4.62, 8.03, 20.15], [3.07, 5.33, 15.13], [3.06, 7.1, 12.6], [4.63, 6.23, 17.63], [3.04, 5.32, 11.97], [3.1, 5.33, 17.01], [3.07, 7.11, 14.5], [4.64, 6.24, 19.53], [3.08, 10.69, 20.16], [1.54, 8.0, 15.11], [1.54, 9.78, 12.6], [3.09, 8.91, 17.64], [1.53, 8.0, 11.96], [1.56, 8.01, 17.0], [1.55, 9.79, 14.49], [3.08, 8.92, 19.53], [9.19, 5.34, 20.15], [7.7, 2.67, 15.11], [7.68, 4.45, 12.59], [9.23, 3.55, 17.64], [7.69, 2.69, 11.94], [7.7, 2.66, 17.0], [7.69, 4.44, 14.49], [9.18, 3.55, 19.53], [7.68, 8.03, 20.14], [6.15, 5.33, 15.12], [6.12, 7.07, 12.59], [7.69, 6.23, 17.63], [6.08, 5.28, 12.02], [6.16, 5.33, 17.01], [6.15, 7.1, 14.49], [7.68, 6.24, 19.52], [6.16, 10.74, 20.16], [4.62, 8.0, 15.12], [4.61, 9.75, 12.6], [6.16, 8.91, 17.63], [4.6, 7.97, 11.97], [4.63, 8.01, 17.01], [4.62, 9.77, 14.5], [6.15, 8.95, 19.53], [12.19, 5.33, 20.15], [10.78, 2.67, 15.12], [10.78, 4.44, 12.59], [12.3, 3.57, 17.66], [10.8, 2.65, 11.98], [10.78, 2.67, 17.01], [10.77, 4.44, 14.49], [12.15, 3.56, 19.54], [10.74, 8.02, 20.15], [9.23, 5.33, 15.11], [9.23, 7.08, 12.58], [10.75, 6.22, 17.63], [9.23, 5.32, 11.94], [9.22, 5.33, 17.0], [9.23, 7.1, 14.48], [10.7, 6.25, 19.52], [9.23, 10.72, 20.14], [7.69, 7.99, 15.11], [7.68, 9.73, 12.58], [9.23, 8.9, 17.63], [7.67, 7.93, 11.95], [7.69, 8.01, 17.0], [7.69, 9.76, 14.48], [9.21, 8.93, 19.52], [13.82, 7.94, 20.15], [12.31, 5.33, 15.11], [12.31, 7.11, 12.59], [13.84, 6.21, 17.62], [12.32, 5.33, 11.96], [12.3, 5.33, 17.0], [12.31, 7.11, 14.49], [13.75, 6.17, 19.52], [12.32, 10.63, 20.16], [10.76, 7.99, 15.11], [10.76, 9.75, 12.6], [12.31, 8.87, 17.63], [10.77, 7.98, 11.96], [10.76, 8.0, 17.0], [10.76, 9.76, 14.49], [12.3, 8.86, 19.53], [15.39, 10.61, 20.15], [13.85, 8.0, 15.1], [13.85, 9.78, 12.59], [15.39, 8.86, 17.62], [13.85, 8.01, 11.95], [13.84, 7.99, 17.0], [13.85, 9.77, 14.49], [15.38, 8.8, 19.52]]}}, "run_times": ["r²SCAN relaxation of the crystal's own cell in VASP (8 atoms): 116 s on 16 vCPUs (AMD EPYC).", "r²SCAN relaxation in VASP (192 atoms): 622 s on 32 vCPUs (AMD EPYC).", "a leg of a r²SCAN trajectory in VASP, 15 runs (192 atoms): 1,060 to 3,738 s each on 32 vCPUs (AMD EPYC, Intel Xeon).", "r²SCAN relaxation after a trajectory, in VASP, 3 runs (192 atoms): 515 to 1,578 s each on 32 vCPUs (AMD EPYC).", "single points in VASP (r²SCAN, PBEsol, RPBE), 3 runs (192 atoms): 169 to 808 s each on 32 vCPUs (AMD EPYC, Intel Xeon).", "single point in VASP (r²SCAN), 7 runs (192 atoms): 274 to 912 s each on 32 vCPUs (AMD EPYC, Intel Xeon).", "single points in VASP (r²SCAN, HSE06), 3 runs (192 atoms): 1,060 to 1,326 s each on 32 vCPUs (AMD EPYC, Intel Xeon).", "r²SCAN single point in VASP, with Bader's charges by critic2 (192 atoms): 201 s on 32 vCPUs (AMD EPYC)."]}